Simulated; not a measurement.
{"formula": "Y3Sc4Rh4", "space_group": "Immm", "property": "Bader charges", "method": {"name": "r²SCAN, with Bader's analysis of the density", "program": "our DFT code", "known_error": "In our tests on over 100 crystals, our DFT code's and VASP's mean charges of an element differed by 0.01 e in the median, and by about 0.3 e at most, in perchlorates, where our DFT code's match a calculation with all the electrons."}, "notes": ["Sites are numbered by element in the order of the structure's list, and are given only where an element's atoms differ by 0.05 e or more.", "A Bader charge is not an oxidation state: in a salt it's usually smaller, and in an alloy it also counts how the atoms share the space.", "Our own script averages the atoms' charges, and gives any maximum of the density on a bond between two like atoms of a non-metal or metalloid to those atoms.", "Electrons between the atoms, as in an electride, count as an atom's unless the density has a maximum there."], "values": {"mean_charges_e": {"Y": 1.58, "Sc": 1.36, "Rh": -2.54}, "charges_of_unlike_sites_e": {"Y1": 1.64, "Y2": 1.55, "Rh1": -2.21, "Rh2": -2.88}, "mean_basin_volumes_Å3": {"Y": 16.6, "Sc": 12.8, "Rh": 33.6}}, "structure": {"cell": {"a": 3.78, "b": 8.432, "c": 14.773}, "sites": [["Y", "2a", 0, 0, 0], ["Y", "4j", 0.5, 0, 0.3915], ["Sc", "8l", 0, 0.3116, 0.3332], ["Rh", "4h", 0, 0.2057, 0.5], ["Rh", "4i", 0, 0, 0.233]], "relaxed_in": "r²SCAN", "starting_structure": "a calculated one from the Alexandria database"}, "ground_state": {"method": "r²SCAN", "program": "our DFT code", "energy_above_hull_meV_per_atom": 73, "magnetic_order": "none"}, "run_times": {"this_property": ["Our DFT code, r²SCAN single point with Bader charges (11 atoms, 480 k-points): 17 s on 16 vCPUs (AMD EPYC)."]}}